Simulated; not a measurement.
{"formula": "YbCuBi", "space_group": "P6_3/mmc", "property": "band gap", "method": {"name": "HSE06, without phonons or spin–orbit coupling, but for the values that name the coupling", "program": "dft", "known_error": "In our tests HSE06 closed several narrow gaps, of up to 0.3 eV, and an optical one of 0.75 eV. A zero can also be false where the real crystal has a lower symmetry."}, "notes": ["The remaining notes are on the crystal's structure and ground state.", "A real form can lie above another if it is made at high pressure or temperature. DFT can also misrank two forms, as r²SCAN puts rutile above anatase, and hcp Co above bcc.", "r²SCAN binds trivalent Yb too weakly, by about 0.6 eV for each Yb atom beyond its usual error, and divalent YbCl₂ by 0.4, in our tests against measurement. It also puts Yb's filled 4f levels too high, which narrows the gap of a compound of divalent Yb or closes it."], "caution": "The crystal's structure or ground state is in some doubt; see the notes after the results.", "structure": {"cell": {"a": 4.562, "c": 7.921}, "sites": [["Yb", "2a", 0, 0, 0], ["Cu", "2c", "1/3", "2/3", 0.25], ["Bi", "2d", "1/3", "2/3", 0.75]], "relaxed_in": "r²SCAN", "starting_structure": "a calculated one from the Materials Project"}, "values": {"band_gap_eV": 0.0, "band_gap_with_spin_orbit_eV": 0.0}, "ground_state": {"method": "r²SCAN", "program": "dft", "energy_above_hull_meV_per_atom": 76, "band_gap_eV": 0.0, "band_gap_with_spin_orbit_eV": 0.0, "magnetic_order": "none"}, "notes_on_the_results": {"notes": ["When HSE06 is made self-consistent with spin–orbit coupling, there is still no gap.", "The remaining notes are on the crystal's structure and ground state.", "Another structure of this formula, one from the Materials Project in space group P6_3mc, lies 18 meV per atom below the crystal.", "Spin–orbit coupling takes the ground state's density of states at the Fermi level from 0.24 to 1.85 per eV per atom. So large a change may come from a sharp peak, and is then unreliable."]}, "run_times": {"this_property": ["HSE06 single point with band energies (6 atoms, 144 k-points, bands at 3 k-points): 75 s on 16 vCPUs (AMD EPYC).", "r²SCAN+SOC single point with band energies (6 atoms, 320 k-points, with a search for the band edges over many further k-points): 1.7 min on 16 vCPUs (AMD EPYC).", "HSE06+SOC single point with band energies (6 atoms, 144 k-points, bands at 2 k-points): 3.5 min on 32 vCPUs (AMD EPYC).", "Together these used 2.6 vCPU-hours."]}}